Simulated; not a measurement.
{"series": "HfO2 with n Sr on cation sites and n anion vacancies, in a cell of 32 formula units, as a (001) film at -2% strain", "what_changes": "the number n", "about": "These values are gathered from the members' own records, and the series may have further members that aren't given here. A pair of members is compared in the methods that have both. The methods disagree on it if two put it in opposite orders, each by more than any stated margin, and it's otherwise too close to tell if one is within that margin. Signs are counted likewise. A percentage is null where the mean size is within the margin. Agreement between methods doesn't show that they're right.", "quantities": [{"quantity": "the monoclinic (P2₁/c) phase's energy over that of the polar phase in the film's named orientation, in meV per formula unit", "methods_and_checks": ["DFT, from structures that the learned potential PET-MAD proposed. Each semilocal functional has its own relaxations, and any other method is a single point on those of r²SCAN+rVV10. A film is a bulk cell, strained from its own composition's stress-free polar phase. This phase takes its lowest orientation on that plane in r²SCAN+rVV10, while the polar one that it's set against isn't turned. The other methods mostly keep that orientation, which needn't be their lowest. The nearest checks against measurements follow, for r²SCAN+rVV10. The tetragonal phase's energy over the monoclinic's at 0 K, against the heats of that change in hot HfO2 and ZrO2: 28% too high on 2 values (mark 30%); the change is 98% off. This missed our marks. Whether the dopants with which one lab found a high remanent polarisation (Y, La, Sr, Ba, Nd, Sm and Er) favour polar over monoclinic HfO2, at 6.25%, more than those with a low one (Al, Ga, In, Mg, Co and Ni): 42 of 42 pairs go the right way. This met our marks. The order within either group wasn't tested. Which way HfO2's phases move with more Y, Sr, Ba, Mg or Ce, against experiment: 5 of 6 go the right way. This met our marks. The wrong one is Mg's."], "members": [{"member": "n = 0 (Hf32O64)", "r²SCAN+rVV10": -36.4, "r²SCAN": -52.6, "PBEsol": -51.6, "LDA": -40.5, "HSE06": -56.7, "RPA@r²SCAN": -33.0}, {"member": "n = 1 (Hf31SrO63)", "r²SCAN+rVV10": -21.3, "r²SCAN": -36.7, "PBEsol": -35.6, "LDA": -24.1, "HSE06": -41.2}, {"member": "n = 2 (Hf30Sr2O62)", "r²SCAN": -5.6, "PBEsol": -6.0, "LDA": 7.0, "HSE06": -12.4}]}, {"quantity": "the tetragonal (P4₂/nmc) phase's energy over that of the polar phase in the film's named orientation, in meV per formula unit", "methods_and_checks": ["DFT, from structures that the learned potential PET-MAD proposed. Each semilocal functional has its own relaxations, and any other method is a single point on those of r²SCAN+rVV10. A film is a bulk cell, strained from its own composition's stress-free polar phase. This phase takes its lowest orientation on that plane in r²SCAN+rVV10, while the polar one that it's set against isn't turned. The other methods mostly keep that orientation, which needn't be their lowest. The nearest checks against measurements follow, for r²SCAN+rVV10. The tetragonal phase's energy over the monoclinic's at 0 K, against the heats of that change in hot HfO2 and ZrO2: 28% too high on 2 values (mark 30%); the change is 98% off. This missed our marks. Whether the dopants with which one lab found a high remanent polarisation (Y, La, Sr, Ba, Nd, Sm and Er) favour polar over monoclinic HfO2, at 6.25%, more than those with a low one (Al, Ga, In, Mg, Co and Ni): 42 of 42 pairs go the right way. This met our marks. The order within either group wasn't tested. Which way HfO2's phases move with more Y, Sr, Ba, Mg or Ce, against experiment: 5 of 6 go the right way. This met our marks. The wrong one is Mg's."], "members": [{"member": "n = 0 (Hf32O64)", "r²SCAN+rVV10": 74.9, "r²SCAN": 77.1, "PBEsol": 68.4, "LDA": 60.4, "HSE06": 61.9, "RPA@r²SCAN": 68.8}, {"member": "n = 1 (Hf31SrO63)", "note": "Its own record lists a doubt. The cell that is listed as tetragonal is so only on average. It has distorted with the cell's own period, and only 33% of the Hf and Zr that could have eight bonds keep them. An undistorted tetragonal phase would lie higher.", "r²SCAN+rVV10": 49.1, "r²SCAN": 48.6, "PBEsol": 42.4, "LDA": 38.2, "HSE06": 41.4}, {"member": "n = 2 (Hf30Sr2O62)", "note": "No value, as the tetragonal phase distorted past our own limits for counting it as that phase."}], "agreement": {"margin": 2.0, "all methods": {"on_each_member's_sign": {"agree": 2, "disagree": 0}, "on_each_pair's_order": {"agree": 1, "disagree": 0}}, "r²SCAN against r²SCAN+rVV10": {"on_each_member's_sign": {"agree": 2, "disagree": 0}, "on_each_pair's_order": {"agree": 1, "disagree": 0}, "mean_difference": 0.85, "mean_absolute_difference_as_percent_of_the_mean_size": 2.2}, "PBEsol against r²SCAN+rVV10": {"on_each_member's_sign": {"agree": 2, "disagree": 0}, "on_each_pair's_order": {"agree": 1, "disagree": 0}, "mean_difference": -6.6, "mean_absolute_difference_as_percent_of_the_mean_size": 10.6, "mean_absolute_difference_in_changes_between_members_as_percent_of_their_mean_size": 0.8}, "LDA against r²SCAN+rVV10": {"on_each_member's_sign": {"agree": 2, "disagree": 0}, "on_each_pair's_order": {"agree": 1, "disagree": 0}, "mean_difference": -12.7, "mean_absolute_difference_as_percent_of_the_mean_size": 20.5, "mean_absolute_difference_in_changes_between_members_as_percent_of_their_mean_size": 14.0}, "HSE06 against r²SCAN+rVV10": {"on_each_member's_sign": {"agree": 2, "disagree": 0}, "on_each_pair's_order": {"agree": 1, "disagree": 0}, "mean_difference": -10.4, "mean_absolute_difference_as_percent_of_the_mean_size": 16.7, "mean_absolute_difference_in_changes_between_members_as_percent_of_their_mean_size": 20.5}}}, {"quantity": "the best-oriented polar phase's energy over that of the polar phase in the film's named orientation, in meV per formula unit", "methods_and_checks": ["DFT, from structures that the learned potential PET-MAD proposed. Each semilocal functional has its own relaxations, and any other method is a single point on those of r²SCAN+rVV10. A film is a bulk cell, strained from its own composition's stress-free polar phase. This phase takes its lowest orientation on that plane in r²SCAN+rVV10, while the polar one that it's set against isn't turned. The other methods mostly keep that orientation, which needn't be their lowest. The nearest checks against measurements follow, for r²SCAN+rVV10. The tetragonal phase's energy over the monoclinic's at 0 K, against the heats of that change in hot HfO2 and ZrO2: 28% too high on 2 values (mark 30%); the change is 98% off. This missed our marks. Whether the dopants with which one lab found a high remanent polarisation (Y, La, Sr, Ba, Nd, Sm and Er) favour polar over monoclinic HfO2, at 6.25%, more than those with a low one (Al, Ga, In, Mg, Co and Ni): 42 of 42 pairs go the right way. This met our marks. The order within either group wasn't tested. Which way HfO2's phases move with more Y, Sr, Ba, Mg or Ce, against experiment: 5 of 6 go the right way. This met our marks. The wrong one is Mg's."], "members": [{"member": "n = 0 (Hf32O64)", "r²SCAN+rVV10": -24.0, "r²SCAN": -22.9, "PBEsol": -22.9, "LDA": -24.3, "HSE06": -34.7, "RPA@r²SCAN": -24.8}, {"member": "n = 1 (Hf31SrO63)", "r²SCAN+rVV10": -24.3, "r²SCAN": -23.3, "PBEsol": -23.3, "LDA": -24.5, "HSE06": -34.3}, {"member": "n = 2 (Hf30Sr2O62)", "r²SCAN+rVV10": -24.0, "r²SCAN": -23.2, "PBEsol": -23.0, "LDA": -24.1, "HSE06": -33.2}], "agreement": {"margin": 2.0, "all methods": {"on_each_member's_sign": {"agree": 3, "disagree": 0}, "on_each_pair's_order": {"agree": 0, "disagree": 0, "too_close_to_tell": 3}}, "r²SCAN against r²SCAN+rVV10": {"on_each_member's_sign": {"agree": 3, "disagree": 0}, "on_each_pair's_order": {"agree": 0, "disagree": 0, "too_close_to_tell": 3}, "mean_difference": 0.967, "mean_absolute_difference_as_percent_of_the_mean_size": 4.0, "mean_absolute_difference_in_changes_between_members_as_percent_of_their_mean_size": null}, "PBEsol against r²SCAN+rVV10": {"on_each_member's_sign": {"agree": 3, "disagree": 0}, "on_each_pair's_order": {"agree": 0, "disagree": 0, "too_close_to_tell": 3}, "mean_difference": 1.03, "mean_absolute_difference_as_percent_of_the_mean_size": 4.3, "mean_absolute_difference_in_changes_between_members_as_percent_of_their_mean_size": null}, "LDA against r²SCAN+rVV10": {"on_each_member's_sign": {"agree": 3, "disagree": 0}, "on_each_pair's_order": {"agree": 0, "disagree": 0, "too_close_to_tell": 3}, "mean_difference": -0.2, "mean_absolute_difference_as_percent_of_the_mean_size": 0.8, "mean_absolute_difference_in_changes_between_members_as_percent_of_their_mean_size": null}, "HSE06 against r²SCAN+rVV10": {"on_each_member's_sign": {"agree": 3, "disagree": 0}, "on_each_pair's_order": {"agree": 0, "disagree": 0, "too_close_to_tell": 3}, "mean_difference": -9.97, "mean_absolute_difference_as_percent_of_the_mean_size": 41.4, "mean_absolute_difference_in_changes_between_members_as_percent_of_their_mean_size": null}}}, {"quantity": "the polar phase's gap, in eV", "methods_and_checks": ["DFT, from structures that the learned potential PET-MAD proposed. Each semilocal functional has its own relaxations, and any other method is a single point on those of r²SCAN+rVV10. A film is a bulk cell, strained from its own composition's stress-free polar phase. The gap counts a defect's level. The nearest checks against measurements follow. The HSE06 gap, against a film of Hf0.5Zr0.5O2: 6% too high on 1 value (mark 10%). This met our marks."], "members": [{"member": "n = 0 (Hf32O64)", "r²SCAN+rVV10": 4.96, "r²SCAN": 4.97, "PBEsol": 4.35, "LDA": 4.32, "HSE06": 6.13, "G₀W₀@r²SCAN": 6.52}, {"member": "n = 1 (Hf31SrO63)", "r²SCAN+rVV10": 4.26, "r²SCAN": 4.31, "PBEsol": 3.76, "LDA": 3.71, "HSE06": 5.38}, {"member": "n = 2 (Hf30Sr2O62)", "r²SCAN+rVV10": 4.16, "r²SCAN": 4.21, "PBEsol": 3.65, "LDA": 3.6, "HSE06": 5.27}], "agreement": {"margin": 0.03, "all methods": {"on_each_member's_sign": {"agree": 3, "disagree": 0}, "on_each_pair's_order": {"agree": 3, "disagree": 0}}, "r²SCAN against r²SCAN+rVV10": {"on_each_member's_sign": {"agree": 3, "disagree": 0}, "on_each_pair's_order": {"agree": 3, "disagree": 0}, "mean_difference": 0.0367, "mean_absolute_difference_as_percent_of_the_mean_size": 0.8, "mean_absolute_difference_in_changes_between_members_as_percent_of_their_mean_size": 5.0}, "PBEsol against r²SCAN+rVV10": {"on_each_member's_sign": {"agree": 3, "disagree": 0}, "on_each_pair's_order": {"agree": 3, "disagree": 0}, "mean_difference": -0.54, "mean_absolute_difference_as_percent_of_the_mean_size": 12.1, "mean_absolute_difference_in_changes_between_members_as_percent_of_their_mean_size": 13.8}, "LDA against r²SCAN+rVV10": {"on_each_member's_sign": {"agree": 3, "disagree": 0}, "on_each_pair's_order": {"agree": 3, "disagree": 0}, "mean_difference": -0.583, "mean_absolute_difference_as_percent_of_the_mean_size": 13.1, "mean_absolute_difference_in_changes_between_members_as_percent_of_their_mean_size": 11.2}, "HSE06 against r²SCAN+rVV10": {"on_each_member's_sign": {"agree": 3, "disagree": 0}, "on_each_pair's_order": {"agree": 3, "disagree": 0}, "mean_difference": 1.13, "mean_absolute_difference_as_percent_of_the_mean_size": 25.4, "mean_absolute_difference_in_changes_between_members_as_percent_of_their_mean_size": 7.5}}}, {"quantity": "the barrier to uniform reversal by the tetragonal structure, in meV per formula unit", "methods_and_checks": ["DFT, from structures that the learned potential PET-MAD proposed. Each semilocal functional has its own relaxations, and any other method is a single point on those of r²SCAN+rVV10. A film is a bulk cell, strained from its own composition's stress-free polar phase. A barrier is its top over the starting state, so it leaves out the larger climb from any lower structure on the way. Barriers have no measured values. The nearest checks against measurements follow, for r²SCAN+rVV10. The steepest slope of a uniform reversal's energy against its polarisation, on the route where it's least, against the coercive fields along c of (111) HfO2 films with Ce, Y or Zr: 7.7 times as large on 5 values (mark 50%). This missed our marks. Films switch by nuclei and moving walls."], "members": [{"member": "n = 0 (Hf32O64)", "r²SCAN+rVV10": 90.6, "r²SCAN": 90.0, "PBEsol": 83.0, "LDA": 80.6, "HSE06": 81.9, "RPA@r²SCAN": 85.4}, {"member": "n = 1 (Hf31SrO63)", "r²SCAN+rVV10": 80.1, "r²SCAN": 87.2, "PBEsol": 72.4, "LDA": 68.7, "HSE06": 72.4}, {"member": "n = 2 (Hf30Sr2O62)", "note": "Its own record lists a doubt. In LDA, the reversed state of the route by the tetragonal structure relaxed to a structure nearer to the tetragonal phase.", "r²SCAN+rVV10": 80.8, "r²SCAN": 78.5, "PBEsol": 70.0, "HSE06": 70.9}], "agreement": {"margin": 2.0, "all methods": {"on_each_member's_sign": {"agree": 3, "disagree": 0}, "on_each_pair's_order": {"agree": 2, "disagree": 0, "too_close_to_tell": 1}}, "r²SCAN against r²SCAN+rVV10": {"on_each_member's_sign": {"agree": 3, "disagree": 0}, "on_each_pair's_order": {"agree": 2, "disagree": 0, "too_close_to_tell": 1}, "mean_difference": 1.4, "mean_absolute_difference_as_percent_of_the_mean_size": 4.0, "mean_absolute_difference_in_changes_between_members_as_percent_of_their_mean_size": 89.5}, "PBEsol against r²SCAN+rVV10": {"on_each_member's_sign": {"agree": 3, "disagree": 0}, "on_each_pair's_order": {"agree": 2, "disagree": 0, "too_close_to_tell": 1}, "mean_difference": -8.7, "mean_absolute_difference_as_percent_of_the_mean_size": 10.4, "mean_absolute_difference_in_changes_between_members_as_percent_of_their_mean_size": 30.5}, "HSE06 against r²SCAN+rVV10": {"on_each_member's_sign": {"agree": 3, "disagree": 0}, "on_each_pair's_order": {"agree": 2, "disagree": 0, "too_close_to_tell": 1}, "mean_difference": -8.77, "mean_absolute_difference_in_changes_between_members_as_percent_of_their_mean_size": 21.0}, "LDA against r²SCAN+rVV10": {"on_each_member's_sign": {"agree": 2, "disagree": 0}, "on_each_pair's_order": {"agree": 1, "disagree": 0}, "mean_difference": -10.7, "mean_absolute_difference_as_percent_of_the_mean_size": 12.5, "mean_absolute_difference_in_changes_between_members_as_percent_of_their_mean_size": 13.3}}}, {"quantity": "the barrier to uniform reversal across the cation planes, in meV per formula unit", "methods_and_checks": ["DFT, from structures that the learned potential PET-MAD proposed. Each semilocal functional has its own relaxations, and any other method is a single point on those of r²SCAN+rVV10. A film is a bulk cell, strained from its own composition's stress-free polar phase. A barrier is its top over the starting state, so it leaves out the larger climb from any lower structure on the way. Barriers have no measured values. The nearest checks against measurements follow, for r²SCAN+rVV10. The steepest slope of a uniform reversal's energy against its polarisation, on the route where it's least, against the coercive fields along c of (111) HfO2 films with Ce, Y or Zr: 7.7 times as large on 5 values (mark 50%). This missed our marks. Films switch by nuclei and moving walls."], "members": [{"member": "n = 0 (Hf32O64)", "note": "Its own record lists a doubt. In LDA the band across the cation planes settled on another way than in r²SCAN+rVV10, so its top (142.1 meV per formula unit) isn't counted as this route's barrier.", "r²SCAN+rVV10": 164.6, "r²SCAN": 173.9, "PBEsol": 168.0, "HSE06": 188.9, "RPA@r²SCAN": 181.8}, {"member": "n = 1 (Hf31SrO63)", "r²SCAN+rVV10": 142.6, "r²SCAN": 152.4, "PBEsol": 141.0, "LDA": 140.1, "HSE06": 160.3}, {"member": "n = 2 (Hf30Sr2O62)", "note": "Its own record lists a doubt. In PBEsol the band across the cation planes settled on another way than in r²SCAN+rVV10, so its top (124.8 meV per formula unit) isn't counted as this route's barrier. In LDA the band across the cation planes settled on another way than in r²SCAN+rVV10, so its top (121.9 meV per formula unit) isn't counted as this route's barrier.", "r²SCAN+rVV10": 126.6, "r²SCAN": 136.7, "HSE06": 141.8}], "agreement": {"margin": 2.0, "all methods": {"on_each_member's_sign": {"agree": 3, "disagree": 0}, "on_each_pair's_order": {"agree": 3, "disagree": 0}}, "r²SCAN against r²SCAN+rVV10": {"on_each_member's_sign": {"agree": 3, "disagree": 0}, "on_each_pair's_order": {"agree": 3, "disagree": 0}, "mean_difference": 9.73, "mean_absolute_difference_as_percent_of_the_mean_size": 6.7, "mean_absolute_difference_in_changes_between_members_as_percent_of_their_mean_size": 2.1}, "HSE06 against r²SCAN+rVV10": {"on_each_member's_sign": {"agree": 3, "disagree": 0}, "on_each_pair's_order": {"agree": 3, "disagree": 0}, "mean_difference": 19.1, "mean_absolute_difference_as_percent_of_the_mean_size": 13.2, "mean_absolute_difference_in_changes_between_members_as_percent_of_their_mean_size": 23.9}, "PBEsol against r²SCAN+rVV10": {"on_each_member's_sign": {"agree": 2, "disagree": 0}, "on_each_pair's_order": {"agree": 1, "disagree": 0}, "mean_difference": 0.9, "mean_absolute_difference_as_percent_of_the_mean_size": 1.6, "mean_absolute_difference_in_changes_between_members_as_percent_of_their_mean_size": 22.7}}}, {"quantity": "the barrier on the lowest free path found, in meV per formula unit", "methods_and_checks": ["DFT, from structures that the learned potential PET-MAD proposed. Each semilocal functional has its own relaxations, and any other method is a single point on those of r²SCAN+rVV10. A film is a bulk cell, strained from its own composition's stress-free polar phase. A barrier is its top over the starting state, so it leaves out the larger climb from any lower structure on the way. On a free path the rows of atoms needn't reverse in step, so its barrier depends on the cell's size. The main method is r²SCAN+rVV10. The other methods have only the saddle that is highest in the main one. Barriers have no measured values. The nearest checks against measurements follow, for r²SCAN+rVV10. The steepest slope of a uniform reversal's energy against its polarisation, on the route where it's least, against the coercive fields along c of (111) HfO2 films with Ce, Y or Zr: 7.7 times as large on 5 values (mark 50%). This missed our marks. Films switch by nuclei and moving walls."], "members": [{"member": "n = 0 (Hf32O64)", "r²SCAN+rVV10": 33.2, "r²SCAN": 34.0, "PBEsol": 32.2, "LDA": 34.0, "HSE06": 36.1}, {"member": "n = 1 (Hf31SrO63)", "note": "Its own record lists a doubt. In PET-MAD the free path passes through a structure 37 meV per formula unit below both polar states. The barrier that is given counts from the start, and the climb out of that structure is larger.", "r²SCAN+rVV10": 30.0, "r²SCAN": 30.3, "PBEsol": 28.5, "LDA": 30.5, "HSE06": 31.6}, {"member": "n = 2 (Hf30Sr2O62)", "note": "Its own record lists a doubt. In PET-MAD the free path passes through a structure 34 meV per formula unit below both polar states. The barrier that is given counts from the start, and the climb out of that structure is larger.", "r²SCAN+rVV10": 13.0, "r²SCAN": 14.1, "PBEsol": 13.5, "LDA": 14.2, "HSE06": 15.3}], "agreement": {"margin": 2.0, "all methods": {"on_each_member's_sign": {"agree": 3, "disagree": 0}, "on_each_pair's_order": {"agree": 3, "disagree": 0}}, "r²SCAN against r²SCAN+rVV10": {"on_each_member's_sign": {"agree": 3, "disagree": 0}, "on_each_pair's_order": {"agree": 3, "disagree": 0}, "mean_difference": 0.733, "mean_absolute_difference_as_percent_of_the_mean_size": 2.9, "mean_absolute_difference_in_changes_between_members_as_percent_of_their_mean_size": 4.0}, "PBEsol against r²SCAN+rVV10": {"on_each_member's_sign": {"agree": 3, "disagree": 0}, "on_each_pair's_order": {"agree": 3, "disagree": 0}, "mean_difference": -0.667, "mean_absolute_difference_as_percent_of_the_mean_size": 3.9, "mean_absolute_difference_in_changes_between_members_as_percent_of_their_mean_size": 9.9}, "LDA against r²SCAN+rVV10": {"on_each_member's_sign": {"agree": 3, "disagree": 0}, "on_each_pair's_order": {"agree": 3, "disagree": 0}, "mean_difference": 0.833, "mean_absolute_difference_as_percent_of_the_mean_size": 3.3, "mean_absolute_difference_in_changes_between_members_as_percent_of_their_mean_size": 3.5}, "HSE06 against r²SCAN+rVV10": {"on_each_member's_sign": {"agree": 3, "disagree": 0}, "on_each_pair's_order": {"agree": 3, "disagree": 0}, "mean_difference": 2.27, "mean_absolute_difference_as_percent_of_the_mean_size": 8.9, "mean_absolute_difference_in_changes_between_members_as_percent_of_their_mean_size": 6.4}}}, {"quantity": "the polarisation that reverses by the tetragonal structure, in μC/cm²", "methods_and_checks": ["DFT, from structures that the learned potential PET-MAD proposed. Each semilocal functional has its own relaxations, and any other method is a single point on those of r²SCAN+rVV10. A film is a bulk cell, strained from its own composition's stress-free polar phase. The nearest checks against measurements follow, for r²SCAN+rVV10. The polarisation by the tetragonal route, against spontaneous ones inferred from Y-doped HfO2 films: 12% off on 3 values (mark 20%). This met our marks. That polarisation, against √3 times the remanent one of (111) HfO2 films with Ce, Y or Zr: 2.1 times as large on 5 values (mark 20%); the changes are 46% off; 2 of 2 go the right way. This missed our marks. A remanent value counts only the part of a film that is polar and switches."], "members": [{"member": "n = 0 (Hf32O64)", "r²SCAN+rVV10": 60.4, "r²SCAN": 58.7, "PBEsol": 60.4, "LDA": 62.2}, {"member": "n = 1 (Hf31SrO63)", "r²SCAN+rVV10": 55.0, "r²SCAN": 53.5, "PBEsol": 55.1, "LDA": 56.6}, {"member": "n = 2 (Hf30Sr2O62)", "note": "Its own record lists a doubt. In LDA, the reversed state of the route by the tetragonal structure relaxed to a structure nearer to the tetragonal phase.", "r²SCAN+rVV10": 45.6, "r²SCAN": 45.1, "PBEsol": 45.9}], "agreement": {"margin": 0.3, "all methods": {"on_each_member's_sign": {"agree": 3, "disagree": 0}, "on_each_pair's_order": {"agree": 3, "disagree": 0}}, "r²SCAN against r²SCAN+rVV10": {"on_each_member's_sign": {"agree": 3, "disagree": 0}, "on_each_pair's_order": {"agree": 3, "disagree": 0}, "mean_difference": -1.23, "mean_absolute_difference_as_percent_of_the_mean_size": 2.3, "mean_absolute_difference_in_changes_between_members_as_percent_of_their_mean_size": 8.1}, "PBEsol against r²SCAN+rVV10": {"on_each_member's_sign": {"agree": 3, "disagree": 0}, "on_each_pair's_order": {"agree": 3, "disagree": 0}, "mean_difference": 0.133, "mean_absolute_difference_as_percent_of_the_mean_size": 0.2, "mean_absolute_difference_in_changes_between_members_as_percent_of_their_mean_size": 2.0}, "LDA against r²SCAN+rVV10": {"on_each_member's_sign": {"agree": 2, "disagree": 0}, "on_each_pair's_order": {"agree": 1, "disagree": 0}, "mean_difference": 1.7, "mean_absolute_difference_as_percent_of_the_mean_size": 2.9, "mean_absolute_difference_in_changes_between_members_as_percent_of_their_mean_size": 3.7}}}, {"quantity": "the polarisation that reverses across the cation planes, in μC/cm²", "methods_and_checks": ["DFT, from structures that the learned potential PET-MAD proposed. Each semilocal functional has its own relaxations, and any other method is a single point on those of r²SCAN+rVV10. A film is a bulk cell, strained from its own composition's stress-free polar phase. The nearest checks against measurements follow, for r²SCAN+rVV10. The polarisation by the tetragonal route, against spontaneous ones inferred from Y-doped HfO2 films: 12% off on 3 values (mark 20%). This met our marks. That polarisation, against √3 times the remanent one of (111) HfO2 films with Ce, Y or Zr: 2.1 times as large on 5 values (mark 20%); the changes are 46% off; 2 of 2 go the right way. This missed our marks. A remanent value counts only the part of a film that is polar and switches."], "members": [{"member": "n = 0 (Hf32O64)", "r²SCAN+rVV10": 66.7, "r²SCAN": 67.8, "PBEsol": 66.7, "LDA": 67.1}, {"member": "n = 1 (Hf31SrO63)", "r²SCAN+rVV10": 64.4, "r²SCAN": 65.5, "PBEsol": 64.7, "LDA": 65.0}, {"member": "n = 2 (Hf30Sr2O62)", "r²SCAN+rVV10": 61.7, "r²SCAN": 62.7, "PBEsol": 62.2, "LDA": 62.5}], "agreement": {"margin": 0.3, "all methods": {"on_each_member's_sign": {"agree": 3, "disagree": 0}, "on_each_pair's_order": {"agree": 3, "disagree": 0}}, "r²SCAN against r²SCAN+rVV10": {"on_each_member's_sign": {"agree": 3, "disagree": 0}, "on_each_pair's_order": {"agree": 3, "disagree": 0}, "mean_difference": 1.07, "mean_absolute_difference_as_percent_of_the_mean_size": 1.7, "mean_absolute_difference_in_changes_between_members_as_percent_of_their_mean_size": 2.0}, "PBEsol against r²SCAN+rVV10": {"on_each_member's_sign": {"agree": 3, "disagree": 0}, "on_each_pair's_order": {"agree": 3, "disagree": 0}, "mean_difference": 0.267, "mean_absolute_difference_as_percent_of_the_mean_size": 0.4, "mean_absolute_difference_in_changes_between_members_as_percent_of_their_mean_size": 10.0}, "LDA against r²SCAN+rVV10": {"on_each_member's_sign": {"agree": 3, "disagree": 0}, "on_each_pair's_order": {"agree": 3, "disagree": 0}, "mean_difference": 0.6, "mean_absolute_difference_as_percent_of_the_mean_size": 0.9, "mean_absolute_difference_in_changes_between_members_as_percent_of_their_mean_size": 8.0}}}]}